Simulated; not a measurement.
{"formula": "AgRhO2", "space_group": "R-3m", "property": "phonon spectrum", "method": {"name": "harmonic phonons by finite displacements in r²SCAN", "program": "The DFT code for the forces and phonopy 4.13 for the interpolation, with our own scripts for the force constants and sums", "known_error": "In our tests of r²SCAN on insulators without moments, the highest optical frequency at Γ, without any longitudinal shift, was typically 1.3% from the measured one (91 crystals) and the entropy at 298 K 1.2% (62), with nine in ten within about 6 and 4%, but one soft polar mode was 30% too low."}, "notes": ["The force constants are from frozen waves at 8 distinct wavevectors, on a superlattice that is at least 12 Å across.", "The LO–TO splitting is from Born charges and ε∞ found by perturbation theory with r²SCAN.", "The optical frequencies at Γ are without the shift of the longitudinal modes.", "The sums over the modes are given whether or not the crystal survives to each temperature, and leave out anharmonicity and thermal expansion.", "An instability between the calculated wavevectors could be missed, as could a weak one to a uniform strain.", "The Debye temperature is that of a Debye spectrum with the same mean frequency, and can lie far from the usual one, which rests on the sound waves.", "Wavevectors q are in the reciprocal axes of the conventional cell.", "The remaining notes are on the crystal's structure and ground state.", "r²SCAN puts Cu's and Ag's filled d levels too high, so such a compound's gap is typically 0.8 to 1.5 eV too narrow, and can close."], "caution": "Some of these results are doubtful; see the notes after them.", "values": {"has_imaginary_modes": false, "highest_frequency_cm-1": 642, "optical_frequencies_at_gamma_cm-1": [86, 86, 252, 491, 491, 555, 555, 584, 616], "highest_longitudinal_frequency_at_gamma_cm-1": 642, "frequencies_at_zone_boundary_cm-1": {"q = (0, 0, 3/2)": [31, 31, 65, 65, 164, 175, 502, 502, 544, 544, 600, 625], "q = (0, 1/2, 1)": [79, 96, 156, 229, 237, 344, 481, 483, 489, 522, 541, 615], "q = (1/2, 0, 1/2)": [80, 102, 156, 216, 226, 340, 461, 494, 509, 522, 570, 572]}, "dispersion_cm-1": {"(ζ, 0, 0)": {"ζ = 0": [0, 0, 0, 86, 87, 252, 491, 491, 555, 584, 609, 616], "ζ = 3/8*": [76, 97, 125, 201, 232, 304, 454, 503, 509, 537, 572, 587], "ζ = 3/4": [73, 79, 129, 136, 191, 232, 477, 503, 525, 557, 567, 618], "ζ = 9/8*": [51, 66, 90, 98, 127, 212, 490, 506, 537, 558, 586, 627], "ζ = 3/2": [79, 96, 156, 229, 237, 344, 481, 483, 489, 522, 541, 615]}, "(ζ, ζ, 0)": {"ζ = 0": [0, 0, 0, 86, 87, 252, 491, 491, 555, 584, 609, 616], "ζ = 1/6*": [66, 86, 89, 169, 235, 244, 459, 508, 517, 557, 586, 590], "ζ = 1/4": [81, 97, 135, 223, 244, 314, 428, 507, 512, 543, 572, 574], "ζ = 1/3*": [89, 93, 159, 217, 301, 302, 416, 504, 514, 541, 555, 583], "ζ = 1/2": [79, 96, 156, 229, 237, 344, 481, 483, 489, 522, 541, 615]}, "(0, 0, ζ)": {"ζ = 0": [0, 0, 0, 86, 86, 256, 491, 491, 555, 555, 584, 642], "ζ = 3/8*": [9, 9, 44, 84, 84, 250, 493, 493, 554, 554, 586, 640], "ζ = 3/4*": [19, 19, 77, 77, 88, 232, 496, 496, 550, 550, 591, 635], "ζ = 9/8*": [27, 27, 70, 70, 129, 204, 500, 500, 546, 546, 597, 628], "ζ = 3/2": [31, 31, 65, 65, 164, 175, 502, 502, 544, 544, 600, 625]}}, "density_of_states": {"bin_width_cm-1": 40, "percent_of_modes": [1, 8, 12, 7, 4, 10, 3, 3, 2, 0, 2, 5, 15, 14, 8, 5]}, "mean_frequency_cm-1": 347, "mean_frequency_by_element_cm-1": {"Ag": 117, "Rh": 262, "O": 504}, "debye_temperature_of_the_mean_frequency_K": 665, "widest_gap_cm-1": 72, "branch_groups": [{"branches": 6, "range_cm-1": [0, 344], "kinetic_energy_percent": {"Ag": 49, "Rh": 43}}, {"branches": 6, "range_cm-1": [416, 642], "kinetic_energy_percent": {"O": 92}}], "zero_point_energy_meV_per_atom": 64.5, "vibrational_free_energy_meV_per_atom": {"50 K": 64, "100 K": 62, "200 K": 51, "298 K": 32, "600 K": -60, "1000 K": -238}, "vibrational_entropy_J_per_K_mol_atoms": {"50 K": 2.2, "100 K": 6.5, "200 K": 14.5, "298 K": 21.4, "600 K": 36.4, "1000 K": 48.6}, "isochoric_heat_capacity_J_per_K_mol_atoms": {"50 K": 4.2, "100 K": 8.5, "200 K": 15.2, "298 K": 19.1, "600 K": 23.2, "1000 K": 24.3}, "isochoric_specific_heat_at_298_K_J_per_g_K": 0.315, "mean_on_site_force_constant_N_per_m": {"Ag": 124, "Rh": 511, "O": 250}, "rms_displacement_along_one_axis_at_298_K_Å": null, "rms_displacement_along_one_axis_at_0_K_Å": null, "rms_displacement_by_axis_at_298_K_Å": null}, "structure": {"cell": {"a": 3.075, "c": 18.684}, "sites": [["Ag", "3a", 0, 0, 0], ["Rh", "3b", 0, 0, 0.5], ["O", "6c", 0, 0, 0.1126]], "relaxed_in": "r²SCAN", "starting_structure": "a calculated one from the Materials Project"}, "ground_state": {"method": "r²SCAN", "program": "dft", "energy_above_hull_meV_per_atom": 0, "magnetic_order": "none"}, "notes_on_the_results": {"notes": ["No mode is imaginary at the wavevectors that were calculated. Between them the interpolation dips to 7i cm⁻¹ in a few modes, which is probably its own error.", "The zone's boundary is listed only where a wave doubles the cell. The softest mode there has 77% of its kinetic energy on Rh and 23% on O, and moves the atoms mostly perpendicular to c.", "The displacements are unsettled and may be far off, and the sums at 50 to 200 K are less sure than the rest, since they rest on the longest waves, which the interpolation makes too soft.", "The dispersion's lines are in the reciprocal axes of the conventional cell, and run from Γ up to the wave that doubles the primitive cell. A point with * is interpolated, which is least sure for the lowest branches, and can make a real mode imaginary. At ζ = 0 the longitudinal modes have their shift for that direction. Here the interpolation may well make the lowest modes too soft."]}, "run_times": {"this_property": ["r²SCAN single point, 7 runs (4 atoms, 1,600 k-points): 9 to 36 s each on 4 vCPUs (AMD EPYC), summing to 3.4 min.", "r²SCAN single point, 27 runs: from 16 s (8 atoms, 800 k-points) to 45 s (16 atoms, 400 k-points) on 16 vCPUs (AMD EPYC), summing to 13 min.", "r²SCAN DFPT permittivity and Born charges with their ground state (4 atoms, 400 k-points, further k-points of its own for the field's response): 21 s on 4 vCPUs (AMD EPYC).", "phonopy, phonon spectrum and thermal properties from given force constants (4 atoms): 2 s on 4 vCPUs (AMD EPYC).", "phonopy, phonon density of states from given force constants (4 atoms): 2 s on 4 vCPUs (AMD EPYC).", "phonopy, phonon dispersion from given force constants (4 atoms): 1 s on 4 vCPUs (AMD EPYC).", "Together these used 3.7 vCPU-hours."]}}